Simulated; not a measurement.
{"stack_from_the_bottom_up": "WSi2(110) | about 7.5 Cl atoms per nm² | WSi2(110)", "subject": "The electrical resistance and the adhesion of a join that holds foreign atoms, such as an etch, a precursor or the air leaves, as at the floor of a via in a chip's wiring.", "series": ["Conductors on both sides of about 7.5 Cl atoms per nm² (what changes is the conductor)", "About 7.5 foreign atoms per nm² between two crystals of WSi2(110) (what changes is their element)"], "method": {"structure": "Plane-wave PAW r²SCAN in our DFT code, at 0 K, with a smooth cutoff centred on 450 eV and no spin–orbit coupling. The slab has 125 atoms and 71 Å², with vacuum beyond it and a dipole correction. Its crystals share one plane lattice, at which each bulk was relaxed along the normal. Each lead's outer planes keep that bulk's spacing, and the upper ones move as one block. The rest was relaxed with 12 k-points in the plane and 0.2 eV of Gaussian smearing, without spin.", "search": "The learned potentials PET-MAD-XS and PET-MAD proposed forms, in 765 relaxations and short anneals. Those varied each crystal's translation and twin, the foreign atoms' places, those of a compound's unlike atoms, and the number of each lead's atoms at its face (by whole formula units), which come from or go to its bulk. 4 of 4 independent searches ended within 0.01 J/m² of PET-MAD's lowest. r²SCAN relaxed 13 forms, and the lowest that kept both leads' crystals whole is given. The faces, their orientation and the repeat were chosen, and the foreign atoms were kept at the join and from forming a gas's molecules, so their loss wasn't tried.", "resistance": "Landauer transmission at zero bias between two semi-infinite perfect crystals, from plane-wave PAW DFT in our DFT code, in r²SCAN, PBEsol, LAK (the meta-GGA of Lebeda, Aschebrock and Kümmel) and PBEsol+SOC (with spin–orbit coupling), all on one structure. The junction's potential comes from a slab of 245 atoms, with about 15 Å or more of each crystal, k-points that span 38 Å or more, a Gaussian smearing of 0.1 eV and no search for lower electronic states. Each crystal's potential comes from a bulk run of its own. The plane waves fade out smoothly around 360 eV in r²SCAN, 390 eV in PBEsol, 570 eV in LAK and 390 eV in PBEsol+SOC. The conductance per area, G, is averaged over the electrons' energies at 300 K, with the atoms at rest, and is summed over 1,006 inequivalent k-points in r²SCAN, which the program refined. With G₁ and G₂ the perfect crystals' ballistic conductances, the specific resistance is 1/G − (1/G₁ + 1/G₂)/2, a formula that takes the arriving electrons' directions to be randomised. 1 fΩ m² is 10⁻¹⁵ Ω m².", "adhesion": "The work of separation is the least that was found for a cut at the join, with the foreign atoms free to take any place on either face, so a fast crack may need more. The leads' atoms only relax after each such move, though that can rebuild a face. None comes from or goes to the bulk on parting, so the faces keep any vacancies of the join. The potentials relaxed 699 partings, and r²SCAN their best 6. Those came from two independent searches, whose works agreed within 0.01 J/m². They tried other places for the foreign atoms only in cuts that ran among them or within about a plane of the nearest, though then from any depth, and only relaxed the other cuts. Each half keeps the stack's plane lattice, and was shaken and relaxed by r²SCAN, with no other search for reconstructions. The energies are single points with 28 k-points and 0.15 eV of smearing, extrapolated to none, each with a search for lower electronic states, which tries other magnetic orders in r²SCAN only. PBEsol and RPBE use r²SCAN's structures, scaled evenly to their own mean volume of the two leads."}, "checks_and_errors": {"resistance": "This method missed its lab check. On sharp joins of 27 pairs of elemental metals, the main method differed from the resistances measured in cold, mostly sputtered multilayers by a factor of 1.8 on average, with 16 too high, and several off by over threefold. A magnet counted by a quarter of the sum of its two spins' resistances. Without the 4 pairs that mix most in those samples the mean factor was 1.6. Where two pairs' measurements differ by over 75%, it ordered them rightly 83% of the time. Through a layer of h-BN it was many orders of magnitude under the one measurement, whose transferred sheet may not have been in clean contact. We found no usable measurement for a conducting liner, a residue or a compound's join. As a second code, SIESTA with TBtrans repeated 88 of our smaller junctions in PBEsol, on the same structures and by the same formula. Of those, 53 had a liner or residue, and 81 were drawn at random. It gave no result on 2 more. It hadn't finished 2 more. Our DFT code's whole resistance differed from SIESTA's by a median 1.9%, and by at most 17%.", "adhesion": "Works of adhesion missed our lab check, on 12 similar pairs, nearly all with Cu. Clean cells at 0 K differed from the measurements, most of which were made hot, by 99% of their size on average (10 too high).", "our_tests_of_these_stacks": "In 12 stacks, longer leads with refined k-points moved the resistance by under 4%, but by 9% through graphene. In eight, denser k-points moved the work by under 1%. The structure is far less sure. Nearly tied forms have differed twofold in resistance. In ten such joins a repeat of 1.6 to 2 times the area, with nearly the same amount, changed the resistance by a median 11% and by up to 33%. It changed the work by a median 11% and by up to 43%, except that the weakest join's doubled. Those changes include any misses of the searches. In 12 drawn at random, a search of twice the effort from another seed ended over 0.01 J/m² lower twice and higher twice, by up to 0.09 J/m² (about 4% of a typical work). ", "limits": "A join with foreign atoms is in the lowest form that was found with the conductors' faces free to rearrange, and not as a process would leave it. Leads of one conductor are aligned or twinned, so their clean join has no ordinary grain boundary and little or no resistance, whereas two conductors' has its own. The repeat is too small for wide islands. Semilocal functionals can make an oxide or a halide conduct too well."}, "layers_in_r²SCAN": {"lower WSi2": {"crystal": "C11b", "surface_cells": 4, "principal_strains_in_the_plane_percent": [0.0, 0.0], "strain_along_the_normal_percent": 0.0}, "Cl": {"atoms": {"Cl": 5}, "atoms_per_nm2": 7.1, "range_of_their_heights_A": 0.0}, "upper WSi2": {"crystal": "C11b", "surface_cells": 4, "principal_strains_in_the_plane_percent": [0.0, 0.0], "strain_along_the_normal_percent": 0.0, "least_angle_between_its_closest_rows_and_those_of_the_crystal_below_deg": 0}, "the_conductor's_atoms_at_the_join_beyond_two_perfect_faces": 0}, "resistance": {"by_method": {"r²SCAN": {"specific_resistance_fOhm_m2": 12.3, "conductance_per_fOhm_m2": 0.05018, "perfect_crystal's_ballistic_conductance_per_fOhm_m2": 0.132, "percent_of_channels_reflected": 61.9, "program's_estimate_of_the_k_sum's_error_in_the_conductance_percent": 1.0}, "PBEsol": {"specific_resistance_fOhm_m2": 9.61, "conductance_per_fOhm_m2": 0.05918, "perfect_crystal's_ballistic_conductance_per_fOhm_m2": 0.137, "percent_of_channels_reflected": 56.9, "program's_estimate_of_the_k_sum's_error_in_the_conductance_percent": 1.0}, "LAK": {"specific_resistance_fOhm_m2": 14.4, "conductance_per_fOhm_m2": 0.04517, "perfect_crystal's_ballistic_conductance_per_fOhm_m2": 0.129, "percent_of_channels_reflected": 65.0, "program's_estimate_of_the_k_sum's_error_in_the_conductance_percent": 1.0}, "PBEsol+SOC": {"specific_resistance_fOhm_m2": 11.8, "conductance_per_fOhm_m2": 0.05182, "perfect_crystal's_ballistic_conductance_per_fOhm_m2": 0.133, "percent_of_channels_reflected": 61.0, "change_in_the_resistance_on_every_other_k_point_percent": -1.8}}, "range_across_methods_as_percent_of_their_mean": 39.7, "what_it_adds_to_a_via_of_10_by_10_nm_in_r²SCAN_ohm": 123}, "adhesion": {"the weakest cut": {"work_of_separation_J_m2": {"r²SCAN": 0.4, "PBEsol": 0.49, "RPBE": 0.0}, "Cl_atoms_on_each_half": {"lower": 2, "upper": 3}, "outer_layers_of_each_relaxed_half_ending_at_its_face": {"lower": "8 Si + 4 W / 2 Cl", "upper": "8 Si + 4 W / 3 Cl"}, "work_functions_of_the_parted_faces_in_r²SCAN_eV": {"lower half": 5.44, "upper half": 5.95}}}, "other_low_forms": [{"r²SCAN_energy_over_the_given_form_J_m2": 0.014, "the_conductor's_atoms_at_the_join_beyond_two_perfect_faces": 3, "r²SCAN_specific_resistance_fOhm_m2": 94.7, "doubts": ["Some of these results are doubtful; see the notes after them."], "notes_on_the_results": {"doubts": ["In r²SCAN: a crystal has few channels. "]}}, {"r²SCAN_energy_over_the_given_form_J_m2": 0.058, "r²SCAN_specific_resistance_fOhm_m2": 16.1, "doubts": ["Some of these results are doubtful; see the notes after them."], "notes_on_the_results": {"doubts": ["In r²SCAN: a crystal has few channels. "]}}], "with_copper_for_comparison": {"Cu(111) | about 7.5 Cl atoms per nm² | Cu(111)": {"specific_resistance_fOhm_m2": {"r²SCAN": 3.69, "PBEsol": 2.92, "LAK": 4.34}, "work_of_separation_J_m2": {"r²SCAN": 0.26, "PBEsol": 0.26}}}, "bonds_and_charges_in_r²SCAN": {"Cl": {"its_atoms": {"Cl": {"atoms": 5, "mean_bader_charge_e": -0.68}}, "their_neighbours": {"Cl-Si": {"shortest_A": 2.31, "within_2.56_A": {"for_each_atom": 0.4, "mean_A": 2.31}}, "Cl-Cl": {"shortest_A": 3.03}, "Cl-W": {"shortest_A": 2.52, "within_2.96_A": {"for_each_atom": 1.6, "mean_A": 2.56}}}, "the_leads'_atoms_that_it_touches_beyond_that_range": {"Si": {"atoms": 2, "mean_bader_charge_e": 0.35}, "W": {"atoms": 8, "mean_bader_charge_e": 0.3}}}, "the leads' deeper relaxed planes": {"lower WSi2": {"Si": {"atoms": 16, "mean_bader_charge_e": -0.05}, "W": {"atoms": 8, "mean_bader_charge_e": 0.1}}, "upper WSi2": {"W": {"atoms": 8, "mean_bader_charge_e": 0.1}, "Si": {"atoms": 16, "mean_bader_charge_e": -0.05}}}, "net_bader_charge_e_per_nm2": {"Cl": -4.8}}, "notes": ["From the bottom up, the repeat's layers of atoms around the Cl are 8 Si + 4 W / 5 Cl / 8 Si + 4 W, with 2.5 and 2.5 Å between their mean heights. One plane there is crossed by no bond of under 3.0 Å between the leads' atoms.", "A small or negative work, as in RPBE, is unsure, since these methods have no long-range dispersion and only r²SCAN relaxed the gap.", "In r²SCAN, PBEsol, LAK and PBEsol+SOC: a crystal has few channels. "], "structure": {"about": "The relaxed slab. Its first 24 atoms and its next 24 are perfect crystal, which the lower and the upper lead continue.", "cell_A": [[9.0292, 0.0, 0.0], [4.4599, 7.8509, 0.0], [0.0, 0.0, 40.0]], "atoms_A": [["Si", 2.258, 1.314, 8.771], ["Si", 9.003, 5.24, 8.771], ["Si", 6.773, 1.314, 8.771], ["Si", 4.488, 5.24, 8.771], ["Si", 9.001, 2.611, 8.771], ["Si", 6.716, 6.536, 8.771], ["Si", 4.486, 2.611, 8.771], ["Si", 11.231, 6.536, 8.771], ["W", 0.0, 0.0, 8.771], ["W", 6.745, 3.925, 8.771], ["W", 4.515, 0.0, 8.771], ["W", 2.23, 3.925, 8.771], ["Si", 7.861, 7.203, 6.5], ["Si", 10.145, 3.277, 6.5], ["Si", 12.375, 7.203, 6.5], ["Si", 5.631, 3.277, 6.5], ["Si", 1.114, 0.648, 6.5], ["Si", 7.858, 4.574, 6.5], ["Si", 5.629, 0.648, 6.5], ["Si", 3.344, 4.574, 6.5], ["W", 5.602, 5.888, 6.5], ["W", 7.887, 1.963, 6.5], ["W", 10.117, 5.888, 6.5], ["W", 3.372, 1.963, 6.5], ["W", 0.001, 0.0, 27.328], ["W", 6.745, 3.926, 27.328], ["W", 4.515, 0.0, 27.328], ["W", 2.231, 3.926, 27.328], ["Si", 9.001, 2.611, 27.328], ["Si", 6.717, 6.537, 27.328], ["Si", 4.487, 2.611, 27.328], ["Si", 11.231, 6.537, 27.328], ["Si", 2.259, 1.315, 27.328], ["Si", 9.004, 5.24, 27.328], ["Si", 6.774, 1.315, 27.328], ["Si", 4.489, 5.24, 27.328], ["W", 7.888, 1.963, 29.598], ["W", 5.603, 5.888, 29.598], ["W", 3.373, 1.963, 29.598], ["W", 10.118, 5.888, 29.598], ["Si", 7.859, 4.574, 29.598], ["Si", 1.115, 0.649, 29.598], ["Si", 3.345, 4.574, 29.598], ["Si", 5.629, 0.649, 29.598], ["Si", 10.146, 3.277, 29.598], ["Si", 7.861, 7.203, 29.598], ["Si", 5.631, 3.277, 29.598], ["Si", 12.376, 7.203, 29.598], ["Si", 7.875, 7.224, 15.539], ["Si", 10.171, 3.28, 15.539], ["Si", 12.401, 7.218, 15.77], ["Si", 5.646, 3.286, 15.558], ["Si", 1.08, 0.628, 15.565], ["Si", 7.837, 4.561, 15.523], ["Si", 5.621, 0.608, 15.588], ["Si", 3.305, 4.587, 15.588], ["W", 5.623, 5.877, 15.531], ["W", 7.887, 1.987, 15.531], ["W", 10.077, 5.865, 15.521], ["W", 3.373, 1.963, 15.536], ["Si", 9.003, 5.24, 13.323], ["Si", 2.257, 1.314, 13.331], ["Si", 4.482, 5.244, 13.339], ["Si", 6.774, 1.306, 13.339], ["Si", 6.716, 6.535, 13.323], ["Si", 9.0, 2.611, 13.323], ["Si", 11.241, 6.542, 13.349], ["Si", 4.491, 2.614, 13.327], ["W", 6.741, 3.924, 13.271], ["W", 0.003, 0.002, 13.294], ["W", 2.235, 3.926, 13.286], ["W", 4.517, 0.004, 13.286], ["Si", 10.141, 3.274, 11.038], ["Si", 7.855, 7.2, 11.038], ["Si", 5.623, 3.273, 11.037], ["Si", 12.369, 7.199, 11.042], ["Si", 7.865, 4.578, 11.036], ["Si", 1.116, 0.649, 11.052], ["Si", 3.351, 4.579, 11.04], ["Si", 5.636, 0.652, 11.04], ["W", 7.887, 1.962, 11.029], ["W", 5.602, 5.888, 11.029], ["W", 3.372, 1.962, 11.03], ["W", 10.119, 5.89, 11.033], ["W", 7.888, 1.987, 20.568], ["W", 5.624, 5.877, 20.567], ["W", 3.374, 1.963, 20.562], ["W", 10.078, 5.865, 20.577], ["Si", 7.838, 4.562, 20.575], ["Si", 1.081, 0.629, 20.533], ["Si", 3.306, 4.587, 20.51], ["Si", 5.622, 0.608, 20.51], ["Si", 10.172, 3.28, 20.559], ["Si", 7.876, 7.224, 20.559], ["Si", 5.647, 3.286, 20.54], ["Si", 12.402, 7.218, 20.329], ["W", 6.742, 3.924, 22.827], ["W", 0.003, 0.002, 22.804], ["W", 2.236, 3.926, 22.812], ["W", 4.518, 0.004, 22.812], ["Si", 6.716, 6.536, 22.775], ["Si", 9.0, 2.611, 22.775], ["Si", 11.242, 6.543, 22.749], ["Si", 4.492, 2.614, 22.771], ["Si", 9.004, 5.24, 22.775], ["Si", 2.258, 1.314, 22.767], ["Si", 4.482, 5.245, 22.759], ["Si", 6.774, 1.307, 22.759], ["W", 5.603, 5.889, 25.07], ["W", 7.888, 1.963, 25.07], ["W", 10.12, 5.89, 25.065], ["W", 3.372, 1.963, 25.068], ["Si", 1.116, 0.65, 25.046], ["Si", 7.866, 4.578, 25.063], ["Si", 5.637, 0.652, 25.059], ["Si", 3.351, 4.579, 25.059], ["Si", 7.856, 7.2, 25.061], ["Si", 10.141, 3.274, 25.061], ["Si", 12.37, 7.199, 25.056], ["Si", 5.624, 3.273, 25.062], ["Cl", 12.085, 7.034, 18.049], ["Cl", 9.465, 5.509, 18.049], ["Cl", 3.271, 1.904, 18.049], ["Cl", 5.978, 5.879, 18.049], ["Cl", 8.065, 2.294, 18.049]]}, "run_times": ["r²SCAN relaxation of a bulk crystal, in our DFT code (3 atoms): 17 s on 16 vCPUs (AMD EPYC).", "r²SCAN relaxation of the bulk crystals on their common plane lattice, in our DFT code (3 atoms): 24 s on 16 vCPUs (Intel Xeon 6975P-C).", "search for the stack's forms with the learned potentials PET-MAD-XS and PET-MAD, 4 runs (125 atoms): 1,285 to 1,956 s each on 16 vCPUs (AMD EPYC).", "r²SCAN relaxation of the stack, in our DFT code, 13 runs (122 to 131 atoms): 426 to 1,137 s each on 16 vCPUs (AMD EPYC, AMD EPYC 9755, Intel Xeon, Intel Xeon 6975P-C, Intel Xeon Platinum 8375C, Intel Xeon Platinum 8488C).", "r²SCAN single point of a strained bulk crystal, in our DFT code (3 atoms): 39 s on 16 vCPUs (AMD EPYC 9755).", "r²SCAN single point, in our DFT code, 3 runs (125 to 128 atoms): 546 to 3,229 s each on 32 vCPUs (AMD EPYC, Intel Xeon).", "search for the weakest cut with the learned potentials PET-MAD-XS and PET-MAD, 2 runs (125 atoms): 190 to 284 s each on 16 vCPUs (AMD EPYC, Intel Xeon).", "r²SCAN relaxation of one of the parted halves, in our DFT code, 12 runs (61 to 64 atoms): 42 to 172 s each on 16 vCPUs (AMD EPYC, AMD EPYC 9755, AMD EPYC 9R45, Intel Xeon, Intel Xeon 6975P-C).", "r²SCAN single point, in our DFT code, 2 runs (62 to 63 atoms): 1,051 to 1,800 s each on 16 vCPUs (AMD EPYC 9755, Intel Xeon).", "PBEsol relaxation of a bulk crystal, in our DFT code (3 atoms): 21 s on 16 vCPUs (AMD EPYC).", "PBEsol single point, in our DFT code, 2 runs (62 to 63 atoms): 313 to 521 s each on 16 vCPUs (AMD EPYC 9755, Intel Xeon 6975P-C).", "RPBE relaxation of a bulk crystal, in our DFT code (3 atoms): 21 s on 16 vCPUs (AMD EPYC).", "RPBE single point, in our DFT code, 2 runs (62 to 63 atoms): 362 to 640 s each on 16 vCPUs (AMD EPYC, Intel Xeon).", "PBEsol single point, in our DFT code (125 atoms): 36 s on one H100.", "RPBE single point, in our DFT code (125 atoms): 48 s on one H100.", "r²SCAN transmission in our DFT code, 6 runs (245 to 248 atoms): 79 to 621 s each on one H100.", "PBEsol transmission in our DFT code, 2 runs (245 atoms): 110 to 678 s each on one H100.", "LAK transmission in our DFT code, 2 runs (245 atoms): 154 to 1,143 s each on one H100.", "PBEsol+SOC transmission in our DFT code (245 atoms): 455 s on one H100."]}